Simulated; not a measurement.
{"formula": "Fe2Rh5Pd", "space_group": "I4/mmm", "property": "plasma frequency and Fermi velocity", "method": {"name": "r²SCAN", "program": "The DFT code and BoltzTraP2 26.3.1", "known_error": "In our tests on 28 metals, its plasma frequencies missed the measured ones by 13% in the median and were mostly too high, most of all in the magnets Fe and FeSn, at 1.7 and 2.6 times the measured."}, "notes": ["BoltzTraP2 interpolated the bands from 1063 irreducible k-points. The sums over the Fermi surface are at 300 K, without spin–orbit coupling. The plasma frequency is Drude's, unscreened. All electrons are taken to have one mean free path λ, which isn't calculated. Correlations that make electrons heavier are left out.", "These are the figures of the magnetic order that is given, and can change much with that order.", "The remaining notes are on the crystal's structure and ground state.", "r²SCAN puts the magnetic metals Cr, Fe and Co too low in energy beside many of their compounds, so one that has been made can seem unstable, most of all where that element is among its competing phases.", "r²SCAN can give a metal moments that are too large, or that the real one lacks, and can choose the wrong order."], "structure": {"cell": {"a": 5.373, "c": 7.555}, "sites": [["Fe", "4c", 0, 0.5, 0], ["Rh", "2a", 0, 0, 0], ["Rh", "8f", 0.25, 0.25, 0.25], ["Pd", "2b", 0, 0, 0.5]], "relaxed_in": "r²SCAN", "starting_structure": "a calculated one from the Alexandria database"}, "values": {"plasma_frequency_eV": 5.55, "rms_fermi_velocity_1e5_m_per_s": 4.74, "resistivity_times_mean_free_path_1e-16_ohm_m2": 8.17, "lowest_plasma_frequency_eV": 5.37, "highest_plasma_frequency_eV": 5.64, "resistivity_times_mean_free_path_along_best_axis_1e-16_ohm_m2": 8.01, "resistivity_times_mean_free_path_along_worst_axis_1e-16_ohm_m2": 8.5, "spin_polarisation_of_current_percent": 8}, "ground_state": {"method": "r²SCAN", "program": "dft", "energy_above_hull_meV_per_atom": 41, "magnetic_order": "ferromagnetic"}, "notes_on_the_results": {"notes": ["The plasma frequency is 5.64 eV in the ab plane and 5.37 along c, with a root mean square of 5.55.", "The resistivity times λ is 8.01 × 10⁻¹⁶ Ω m² in the ab plane and 8.50 along c, with a harmonic mean of 8.17.", "The mean plasma frequency is 4.08 eV for the majority spin and 3.76 eV for the minority spin, which add in squares. In these sums the two spins have 0.34 and 0.37 states per eV and atom, with root-mean-square velocities of 5.02 and 4.46 × 10⁵ m/s. With one relaxation time, the current's spin polarisation is 8%, in favour of the majority spin."]}, "run_times": {"this_property": ["r²SCAN single point with band energies, 9 runs (8 atoms, 1,024 k-points, spin-polarised): from 17 s (bands at 163 k-points) to 30 s (bands at 354 k-points) on 16 vCPUs (AMD EPYC), summing to 3.5 min.", "BoltzTraP2, band interpolation and Boltzmann transport, 4 runs (8 atoms, 27 bands): from 19 s (75 irreducible k-points) to 32 s (1,063 irreducible k-points) on 4 vCPUs (AMD EPYC), summing to 90 s.", "Together these used 63 vCPU-minutes."]}}